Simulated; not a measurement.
{"property": "adsorption energy", "adsorbate": "O3", "adsorbate_name": "ozone", "adsorbate_formula": "O3", "surface": "bare NiSi(010), in the setting Pnma, whose b is the shortest axis", "series": ["Adsorption of oxidants on bare NiSi(010), in the setting Pnma, whose b is the shortest axis, changing the oxidant", "Adsorption of O3 on bare silicides and aluminides, changing the compound"], "definition": "The energy of the slab with one adsorbate, less those of the relaxed clean slab and the free adsorbate, so that a negative one means binding. It has no zero-point, thermal or spin–orbit term.", "method": "Plane-wave PAW DFT, with a dipole correction and Gaussian smearing of 0.2 eV, extrapolated to none. r²SCAN+rVV10 relaxed the slabs at a cutoff of 570 eV with a shifted 2×2 mesh, and their energies are single points with a shifted 3×3 mesh. rev-vdW-DF2 and vdW-DF2 each relaxed the lowest structure and its references again, with no search of its own (so a looser form may be lower in it) and with the slab scaled to its own lattice, at 510 eV (570 for vdW-DF2). The free adsorbate is in a box, at Γ with 0.01 eV of smearing. The DFT code's cutoffs are the middle of a smooth edge, and its single points have its search for lower electronic states. The slab's runs have no spin.", "slab": "The slab was cut from the bulk crystal, with 5 atomic layers. The lowest 2 are held at the bulk's places. Its cell has 40 Ni and 40 Si, and one adsorbate on one side, which is 0.89 per nm².", "search": "The learned potential PET-MAD with D3 and another learned potential proposed poses from 208 starts and 24 further moves. DFT took a few steps in 11 trials, and went on to relax 5. The search was for the whole molecule, and didn't look for its reactions, whose products may lie much lower. Starts were put in contact, so a barrier may lie between the gas and a structure here.", "known_errors": "This sort of face wasn't checked against measurements. On others r²SCAN+rVV10 mostly bound small adsorbates too strongly, with mean errors of 23% for atoms, radicals and CO on bare metals, 31% for other molecules there and 41% on bare conducting compounds. Against the RPA on its own structures, on Cu, Ru, Mo and TiN, r²SCAN+rVV10 bound molecules more strongly by 0.42 eV on average (44%, in 38 cases), and atoms and radicals by 0.45 eV (12%, in 17). rev-vdW-DF2 did so by 21% and 13%. In 70 random cases, two searches that were at least as thorough as this one differed by over 0.05 eV in five (by up to 1.2 eV, or about 50%), and in a sixth only one of them found a minimum with the molecule whole. So a lower structure is missed in a few per cent or more. In 25 cases, 1.3 to 2 times the area moved the energy by 0.02 eV on average (1%), and 0.19 at most. On ten metallic faces two more held layers moved CO's and O's energies by 0.06 eV on average (2%), and by 0.13 at most.", "notes": ["This five-layer slab takes a (1×2) distortion of up to 0.5 Å, which is calculated and not a measured one, and an adsorbate can change it.", "The energies here count from a higher, metastable form."], "doubts": ["Some of these results are doubtful; see the notes after them."], "adsorption_energy_eV": {"r²SCAN+rVV10": -5.24, "rev-vdW-DF2": -4.69, "vdW-DF2": null}, "why_null": {"vdW-DF2": "It didn't keep this form in that functional. It is split into O (bonded to the surface's Si) and O2 (bonded to the surface's Ni and Si). Within the adsorbate 1 O–O bond opened."}, "agreement": "The 2 functionals agree on the sign. They span 0.55 eV, or 10% of r²SCAN+rVV10's value.", "lower_product_from_another_start": {"about": "So in r²SCAN+rVV10 the whole adsorbate is at best metastable. The barrier to this wasn't calculated and may be high, and other products may lie lower.", "binding": "It is split into O (bonded to the surface's Si) and 2 × O (bonded to the surface's Ni and Si). Within the adsorbate 2 O–O bonds opened. Within the slab 4 Ni–Si bonds opened.", "energy_from_the_same_zero_eV": {"r²SCAN+rVV10": -12.46, "rev-vdW-DF2": -11.51, "vdW-DF2": -11.75}}, "log10_of_the_desorption_rate_per_s": {"about": "Only an estimate, which takes the binding energy for the barrier. Its prefactor of 1e16 per second is assumed, and could be off by two or three powers of ten. Each 0.1 eV of error in the energy is about another, and r²SCAN+rVV10 mostly binds too strongly, so the true rate is probably higher, and may lie outside the range. A reaction may come first.", "150 °C": {"r²SCAN+rVV10": -46, "range_over_the_functionals": [-46, -40]}, "300 °C": {"r²SCAN+rVV10": -30, "range_over_the_functionals": [-30, -25]}}, "in_r²SCAN+rVV10": {"geometry": {"about": "A bond here is a distance within 0.4 Å of the sum of two covalent radii, or 0.3 Å with H.", "binding": "2 of its O are each bonded to 1 Si of the surface.", "bonds_to_the_surface": {"adsorbate O (which had bonds to 1 O) to surface Si": {"ang": [1.7, 1.7], "bond_index_ICOBI": [0.72, 0.71]}}, "height_of_its_lowest_O_over_the_outermost_Ni_and_Si_ang": 1.67, "its_most_changed_bonds_free_and_adsorbed_ang": {"O–O": [[1.257, 1.467], [1.257, 1.453]]}, "largest_move_in_the_slab_but_for_H_ang": {"Si": 0.15}, "shortest_distance_to_its_periodic_images_ang": 8.31}, "parts_of_the_energy_eV": {"straining_the_slab": 0.15, "straining_the_adsorbate": 1.56, "joining_the_two_in_those_shapes": -6.95}, "rVV10's_term_within_the_whole_eV": -0.21, "bader_charges_e": {"net_on_the_adsorbate's_atoms": -1.72, "at_its_closest_bonds_before_and_after": {"adsorbate O (which had bonds to 1 O)": [-0.12, -0.82], "surface Si": [0.27, 1.02]}}, "dipole_of_the_free_adsorbate_debye": 0.65, "work_function_clean_and_covered_eV": [4.81, 5.23], "vibrations": {"about": "Harmonic and unscaled. The slab is fixed but for atoms bonded to the adsorbate (unless 6.5 or more times as heavy as their partner), so some modes are partly the slab's. The zero-point change is with all of it fixed. The adsorbed list has only modes with over 12% of their kinetic energy on the adsorbate. Modes against the surface are rough, and those under 100 cm⁻¹ aren't listed.", "free_per_cm": [1244, 1152, 749], "adsorbed_per_cm": [823, 736, 713, 508, 454, 353, 328, 264, 252, 233, 183, 157, 146], "change_of_zero_point_energy_on_adsorption_eV": 0.03}, "other_relaxed_structures": [{"binding": "2 of its O are each bonded to 1 Si of the surface. Within the slab 4 Ni–Si bonds opened and 4 Ni–Si bonds formed.", "closest_bonds": ["adsorbate O (which had bonds to 1 O) to surface Si, 1.70 Å", "adsorbate O (which had bonds to 1 O) to surface Si, 1.71 Å"], "energy_from_the_same_zero_eV": -5.17}], "structure": {"about": "In Å, from the slab's nearest atom, with z along the outward normal.", "cell_ang": [[10.179, 0.0, 0.0], [0.0, 11.095, 0.0], [0.0, 0.0, 24.0]], "adsorbate": ["O -1.94 1.94 1.56", "O -0.48 1.98 1.68", "O 0.03 0.62 1.58"], "nearest_atoms_of_the_slab": ["Si 0.00 0.00 0.00", "Si -2.42 2.58 0.05", "Ni 0.88 4.06 -0.09", "Ni -1.65 -1.55 -0.10", "Ni -1.49 0.99 -1.53", "Ni 1.03 1.60 -1.52", "Ni -1.61 4.85 -0.21", "Si -0.62 3.19 -1.52", "Ni 0.92 -2.21 -0.20", "Ni -4.13 4.06 -0.09", "Ni -4.03 1.58 -1.39", "Si 2.61 2.67 -0.12", "Si 1.93 -0.60 -1.49"]}}, "as_the_other_functionals_relaxed_it": {"rev-vdW-DF2": {"lattice_longer_by_percent": 0.9, "binding": "2 of its O are each bonded to 1 Si of the surface. Within the slab 1 Ni–Si bond formed.", "bond_from_its_O_to_Si_ang": 1.71, "clean_slab's_largest_move_from_r²SCAN+rVV10's_scaled_one_ang": 0.5}}, "orbital_levels_from_the_vacuum_eV": {"about": "An empty level within 1.2 eV of the vacuum is left out.", "r²SCAN+rVV10": {"free_adsorbate": {"highest_filled": -8.2, "lowest_empty": -6.0}}}, "notes_on_the_results": {"doubts": ["In rev-vdW-DF2 an atom of the slab far from the adsorbate moved by 0.5 Å, so that value may depend on the size of the cell, and compare two forms of the slab."]}, "runs_below": "They are those on the slab with its adsorbate, and any that ran out of memory. The references' had like inputs, and are left out with their warnings. The first steps were stopped after six on purpose, which the DFT code can call a failure.", "run_times": ["relaxations with a learned potential, and not DFT (83 atoms): 33 s on one shared H100.", "search for poses with the learned potential PET-MAD-S 1.6.0 and D3 (83 atoms): 428 s on 16 vCPUs (AMD EPYC).", "r²SCAN+rVV10 first steps from several poses in the DFT code, 3 runs (83 atoms): 383 to 438 s each on 8 vCPUs (AMD EPYC).", "r²SCAN+rVV10 relaxation, 4 runs (83 atoms): 121 to 349 s each on 8 vCPUs (AMD EPYC).", "r²SCAN+rVV10 forces at displaced structures, for vibrations, in the DFT code (83 atoms): 1,114 s on 8 vCPUs (AMD EPYC).", "r²SCAN+rVV10 single point, 3 runs (83 atoms): 191 to 419 s each on 8 vCPUs (AMD EPYC).", "rev-vdW-DF2 relaxation, 2 runs (83 atoms): 89 to 111 s each on 8 vCPUs (AMD EPYC).", "rev-vdW-DF2 single point, 2 runs (83 atoms): 64 to 118 s each on 8 vCPUs (AMD EPYC).", "vdW-DF2 relaxation, 2 runs (83 atoms): 166 to 688 s each on 8 vCPUs (AMD EPYC, Intel Xeon).", "vdW-DF2 single point, 2 runs (83 atoms): 70 to 74 s each on 8 vCPUs (AMD EPYC)."]}